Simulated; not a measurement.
{"formula": "Ho5NiSb2", "space_group": "Pnma", "property": "electric field gradients and quadrupole couplings", "method": {"name": "r²SCAN+rVV10", "program": "our DFT code", "known_error": "In our tests on 74 crystals, none a known magnet or with a U, 83 quadrupole couplings lay typically 10% from the measured ones, but small ones can be far off, and in four salts with nearly degenerate d orbitals Fe's Mössbauer splittings were mostly 1.6 to 3 times too large."}, "notes": ["The gradients are for atoms at rest. Vzz is the tensor's principal value of largest size. A coupling is the size of eQVzz/h, for the isotope's tabulated quadrupole moment Q (Stone, IAEA, INDC(NDS)-0833, 2021). A site's number counts its element's sites in the structure's order.", "Spin–orbit coupling is left out, which can move the gradients at and beside Sb. In our tests it moved some heavy elements' by next to nothing, and Bi's in Bi₂Se₃ by over half.", "The gradient at Ni is less sure than the known error says. In our repeats of gradients over 0.3 × 10²¹ V/m² that passed our other checks, our DFT code's and VASP's sizes differed by over a quarter at 17 of 48 sites of Ni and 12 of 44 of Ir, against 4% of all others.", "The gradients are those of the magnetic state, whose order, uneven filling of the orbitals or slight distortion can give a site a gradient or an asymmetry that the structure's symmetry forbids. Where it makes a site's atoms differ, the largest is given. An NQR line leaves out the hyperfine field of that order, which would split it.", "In our tests on five metals of lanthanides with 4f in the core, each relaxed in both codes, our DFT code's and VASP's gradients at atoms other than the lanthanide and Pt differed by up to a quarter, and small ones and their asymmetries by more.", "Any hyperfine field from the 4f moments of Ho is left out.", "The remaining notes are on the crystal's structure and ground state.", "Ho is calculated as trivalent, with its 4f electrons held in the core, so their moment and levels are left out. Its PAW file is pslibrary's, regenerated with an added f projector that was set by agreement with VASP.", "The ground state's values with spin–orbit coupling are our DFT code's without it, plus the changes that VASP finds in r²SCAN, since our DFT code can't add it with our PAW files that hold 4f electrons in the core."], "caution": "Some of these results are doubtful; see the notes after them.", "structure": {"cell": {"a": 11.991, "b": 8.673, "c": 7.839}, "sites": [["Ho", "4c", 0.0008, 0.25, 0.0454], ["Ho", "4c", 0.1935, 0.25, 0.6278], ["Ho", "4c", 0.2947, 0.25, 0.1592], ["Ho", "8d", 0.0663, 0.5386, 0.3204], ["Ni", "4c", 0.0116, 0.25, 0.4262], ["Sb", "8d", 0.1733, 0.0078, 0.9323]], "relaxed_in": "r²SCAN+rVV10", "starting_structure": "a calculated one from the Materials Project"}, "values": {"sites": {"Ho1": {"Vzz_1e21_V_per_m2": null}, "Ho2": {"Vzz_1e21_V_per_m2": null}, "Ho3": {"Vzz_1e21_V_per_m2": null}, "Ho4": {"Vzz_1e21_V_per_m2": null}, "Ni": {"Vzz_1e21_V_per_m2": -2.92, "asymmetry": 0.71, "isotope": "61Ni", "quadrupole_coupling_size_MHz": 11.4, "highest_NQR_line_MHz": 6.17}, "Sb": {"Vzz_1e21_V_per_m2": -5.57, "asymmetry": 0.74, "Vzz_axis": "at 44° to its shortest bond (to Ho)", "isotope": "121Sb", "quadrupole_coupling_size_MHz": 73.2, "highest_NQR_line_MHz": 20.2}}}, "ground_state": {"method": "r²SCAN+rVV10", "program": "our DFT code", "energy_above_hull_meV_per_atom": 0, "magnetic_order_without_4f_moments": "ferromagnetic", "kind_of_order_is_decided_in_this_method": false}, "notes_on_the_results": {"notes": ["In 10²¹ V/m², Vzz comes out as −4.04 (asymmetry 0.93) at Ho1, −7.6 (asymmetry 0.40) at Ho2, −8.51 (asymmetry 0.20) at Ho3 and −11.2 (asymmetry 0.73) at Ho4. That isn't given as a value, since the 4f electrons are frozen as a round shell, which leaves out their own gradient.", "By Löwdin's projections, Sb's p orbital along the axis of Vzz holds 1.30 electrons, and the two across it 1.29 each on average. These counts move charge from anions to cations, so they compare only between sites with like neighbours, and to about 0.03 electron. In our tests an imbalance of under 0.2 electron followed the gradient poorly.", "At Ni, a coarser mesh of k-points may change the gradient by up to a quarter, or by 0.04 × 10²¹ V/m² where it is small.", "Where the asymmetry is near 1, Vzz's sign and axis say little.", "The remaining notes are on the crystal's structure and ground state.", "DFT often gives a metal weak moments, outside its 4f shells, that the real one lacks, so this one's may not be real. In the real crystal, ordered 4f spins can induce such weak moments, and set their order."]}, "run_times": {"this_property": ["Our DFT code, r²SCAN+rVV10 single point with electric field gradients, 2 runs (32 atoms, spin-polarised): 3.0 min (72 k-points) and 3.9 min (144 k-points) on 16 vCPUs (AMD EPYC).", "Our DFT code, r²SCAN+rVV10 single point (32 atoms, 120 k-points, spin-polarised): 5.0 min on 16 vCPUs (AMD EPYC).", "Together these used 3.2 vCPU-hours."]}}